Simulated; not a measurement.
{"material": "amorphous Al₅₁La₄₉ oxide", "family": "amorphous high-κ oxides", "design": {"base": "La", "second": "Al", "second_percent": 51, "third": null, "third_percent": 0, "fourth": null, "fourth_percent": 0, "nitrogen": 0}, "nominal_atomic_percent": {"Al": 20.4, "La": 19.6, "O": 60.0}, "method": "One cell of this glass, which learned potentials quenched from the melt and DFT then relaxed. One cell's values scatter about the glass's. Springs kept the hot anions from pairing. So fast a quench leaves more disorder than a real glass has, and the composition may really crystallise or unmix. VASP then calculated the cells in r²SCAN+rVV10 at one k-point, without spin. A cell counts as relaxed if no force is over 0.15 eV/Å. A learned potential proposes how the ions follow a strain or a field, and directions in which it slides are pinned. That can leave one cell's modulus a fifth too high. The moduli are Voigt's averages, an upper bound. Neighbours are counted within 1.32 times the cation's usual distance to its three nearest anions, and their means are over the cations. The mean bond length averages each kind of bond's median. The formation energy is from the elements' crystals and molecules, whose runs had their own cutoff and k-meshes, with no correction. The electrons' responses are plain r²SCAN's. The spectrum is of independent electrons on a finer mesh, with the empty bands raised by HSE06's shift. Tauc's line is fitted where α is 30,000 to 200,000 per cm, and no gap is given where it ends well below the cells' lowest transitions. The index is at 633 nm, from ε∞ in a finite field, with that spectrum's dispersion.", "check_against_measurements": {"summary": "Against measurements on dense films and bulk glasses of oxides and oxynitrides, this method's mean error, and its root-mean-square error in a change, were: density 1% low and 5% (45 cases); Young's modulus 18% low and 21% (29 cases); index 1% high and 3% (34 cases); dielectric constant κ 3% low and 37% (76 cases); Tauc gap 13% low and 23% (31 cases, and 1 with no value). Over amorphous materials of all sorts, they were 1% high and 2% for 50 bond lengths, and 1% high and 13% for 53 coordination numbers. No formation energy or thermal conductivity was compared.", "properties": {"density": {"bar": "met", "least_change_taken_as_resolved": "12%"}, "Young's modulus": {"bar": "missed, with an error in a change of 21% (23% among films), against a bar of 11% and 64% for predicting no change", "least_change_taken_as_resolved": "26%"}, "refractive index": {"bar": "missed, with an error in a change of 4.1% among films, against a bar of 3.5% and 19% for predicting no change", "least_change_taken_as_resolved": "7%"}, "dielectric constant κ": {"bar": "missed, with an error in a change of 37% (45% among films), against a bar of 15% and 90% for predicting no change", "least_change_taken_as_resolved": "57%"}, "Tauc gap": {"bar": "missed, with an error in a change of 23%, against a bar of 9% and 39% for predicting no change", "least_change_taken_as_resolved": "26%"}, "mean bond length": {"bar": "missed, with an error in a change of 2.7% among films, against a bar of 2% and 22% for predicting no change", "least_change_taken_as_resolved": "4%"}, "mean coordination number": {"bar": "missed, with an error in a change of 13% (15% among films), against a bar of 10% and 69% for predicting no change", "least_change_taken_as_resolved": "17%"}}}, "known_limit": "In the comparison with measurements, five of nine films with much La or Zr had a calculated κ of 1.6 to 1.8 times the measured one, though two of LaLuO₃ had a third too little. So a rise in κ that comes from adding either may not be real.", "atoms_in_the_cell": {"Al": 21, "La": 19, "O": 60}, "density_g_per_cm3": 4.867, "youngs_modulus_gpa": 101.156, "mean_coordination": 5.55, "mean_bond_length_angstrom": 2.227, "formation_energy_ev_per_atom": -3.496, "static_dielectric_constant": 15.466, "refractive_index": 1.874, "tauc_gap_ev": 5.706, "bulk_modulus_gpa": 84.395, "shear_modulus_gpa": 38.899, "electronic_dielectric_constant": 3.429, "hse06_gap_between_levels_at_gamma_ev": 5.131, "failures": [], "structure_from_the_learned_potential": {"cubic_cell_side_angstrom": 11.232, "positions_angstrom": {"Al": [[7.634, 6.668, 4.073], [2.805, 10.152, 6.072], [2.333, 1.349, 1.66], [3.557, 9.782, 9.116], [6.463, 8.93, 9.418], [6.101, 5.258, 6.184], [6.027, 2.407, 5.273], [5.851, 7.513, 1.791], [1.3, 10.475, 10.905], [8.298, 6.148, 1.446], [6.314, 0.999, 2.696], [0.431, 5.134, 6.881], [2.068, 5.18, 2.217], [8.58, 7.975, 10.632], [8.691, 1.099, 4.514], [4.991, 1.511, 10.997], [4.32, 10.183, 2.963], [4.536, 1.019, 7.843], [0.724, 8.375, 5.924], [9.153, 9.31, 4.796], [10.909, 1.562, 0.038]], "La": [[0.826, 11.16, 3.928], [6.431, 5.156, 9.991], [8.397, 7.173, 7.277], [2.657, 3.133, 5.427], [3.238, 6.54, 7.581], [8.444, 10.215, 1.432], [0.034, 7.755, 2.164], [9.078, 10.765, 8.877], [10.65, 4.585, 10.465], [6.114, 9.997, 5.766], [0.372, 7.979, 9.407], [3.238, 7.175, 11.181], [3.481, 7.359, 4.146], [1.065, 0.849, 7.994], [8.789, 3.305, 7.414], [10.605, 3.572, 3.328], [7.932, 2.494, 0.429], [2.842, 3.665, 9.882], [5.06, 4.33, 2.087]], "O": [[7.016, 9.359, 7.794], [7.667, 5.54, 5.379], [6.113, 0.844, 0.969], [3.395, 1.873, 0.407], [5.99, 10.658, 3.303], [2.31, 6.938, 2.145], [4.857, 9.023, 9.965], [8.353, 10.81, 5.315], [1.414, 8.854, 0.295], [2.691, 8.316, 6.142], [7.644, 9.668, 10.495], [9.905, 9.681, 3.256], [0.593, 2.432, 10.014], [0.336, 5.196, 2.045], [3.907, 10.526, 7.498], [9.999, 1.35, 7.786], [0.276, 4.16, 5.409], [7.481, 7.79, 1.224], [1.294, 5.902, 10.097], [3.056, 4.857, 3.68], [2.005, 4.485, 7.4], [0.098, 10.491, 9.564], [2.321, 0.715, 5.572], [8.07, 1.182, 2.823], [1.551, 2.271, 2.962], [0.741, 6.872, 6.92], [0.872, 0.52, 0.872], [7.469, 4.612, 1.415], [1.074, 8.515, 4.149], [5.253, 6.302, 0.703], [5.068, 6.669, 6.074], [9.422, 8.321, 8.982], [10.243, 2.894, 0.996], [3.934, 9.826, 4.656], [7.706, 8.262, 4.842], [2.596, 8.324, 8.956], [2.619, 11.009, 9.891], [1.007, 10.067, 6.541], [10.231, 5.056, 7.937], [3.184, 2.117, 7.907], [5.517, 2.272, 3.562], [5.164, 3.85, 5.735], [5.562, 3.215, 11.064], [6.062, 6.535, 3.251], [9.16, 6.281, 11.144], [7.789, 2.373, 5.344], [9.393, 0.648, 11.044], [10.109, 8.48, 5.981], [3.023, 4.619, 0.88], [4.176, 5.513, 9.44], [5.336, 0.934, 9.386], [9.877, 8.745, 0.436], [4.571, 8.644, 2.152], [3.01, 11.173, 2.448], [7.172, 7.317, 9.565], [6.934, 5.015, 7.729], [9.038, 6.394, 3.009], [5.547, 1.115, 6.377], [8.484, 3.549, 9.733], [10.384, 1.42, 4.362]]}}, "structure_relaxed_by_dft": {"cubic_cell_side_angstrom": 11.243, "positions_angstrom": {"Al": [[7.638, 6.676, 4.083], [2.821, 10.171, 6.077], [2.331, 1.336, 1.661], [3.566, 9.793, 9.126], [6.469, 8.939, 9.43], [6.104, 5.262, 6.193], [6.037, 2.412, 5.274], [5.856, 7.516, 1.798], [1.299, 10.471, 10.913], [8.316, 6.159, 1.45], [6.321, 0.993, 2.697], [0.429, 5.157, 6.888], [2.067, 5.187, 2.222], [8.595, 7.99, 10.652], [8.702, 1.102, 4.523], [4.999, 1.512, 11.008], [4.32, 10.19, 2.967], [4.541, 1.024, 7.841], [0.726, 8.396, 5.93], [9.154, 9.323, 4.809], [10.919, 1.56, 0.029]], "La": [[0.831, 11.17, 3.953], [6.44, 5.165, 10.001], [8.404, 7.174, 7.284], [2.672, 3.13, 5.437], [3.24, 6.55, 7.587], [8.456, 10.234, 1.435], [0.033, 7.76, 2.167], [9.1, 10.756, 8.879], [10.653, 4.591, 10.484], [6.118, 10.011, 5.774], [0.374, 7.955, 9.41], [3.239, 7.172, 11.196], [3.483, 7.371, 4.148], [1.073, 0.854, 8.007], [8.822, 3.319, 7.427], [10.629, 3.566, 3.332], [7.943, 2.496, 0.441], [2.854, 3.663, 9.884], [5.052, 4.317, 2.07]], "O": [[7.013, 9.36, 7.798], [7.672, 5.548, 5.39], [6.129, 0.854, 0.966], [3.411, 1.871, 0.427], [5.998, 10.659, 3.296], [2.313, 6.939, 2.152], [4.859, 9.022, 9.978], [8.35, 10.825, 5.322], [1.41, 8.847, 0.288], [2.691, 8.331, 6.142], [7.654, 9.675, 10.502], [9.907, 9.693, 3.265], [0.599, 2.442, 10.024], [0.332, 5.204, 2.044], [3.913, 10.542, 7.51], [10.008, 1.353, 7.796], [0.24, 4.18, 5.426], [7.486, 7.792, 1.218], [1.3, 5.886, 10.113], [3.053, 4.852, 3.684], [2.008, 4.503, 7.388], [0.102, 10.492, 9.565], [2.355, 0.732, 5.576], [8.078, 1.187, 2.83], [1.549, 2.268, 2.961], [0.739, 6.895, 6.935], [0.87, 0.515, 0.86], [7.485, 4.624, 1.387], [1.065, 8.516, 4.149], [5.258, 6.305, 0.709], [5.067, 6.675, 6.094], [9.441, 8.311, 9.003], [10.255, 2.892, 0.99], [3.937, 9.846, 4.661], [7.712, 8.269, 4.861], [2.598, 8.341, 8.955], [2.622, 11.013, 9.905], [1.018, 10.102, 6.516], [10.243, 5.085, 7.952], [3.184, 2.12, 7.916], [5.518, 2.268, 3.564], [5.167, 3.85, 5.742], [5.558, 3.222, 11.075], [6.065, 6.534, 3.258], [9.202, 6.311, 11.173], [7.802, 2.389, 5.346], [9.4, 0.654, 11.042], [10.123, 8.516, 6.007], [3.025, 4.623, 0.883], [4.181, 5.52, 9.441], [5.331, 0.945, 9.39], [9.886, 8.775, 0.445], [4.572, 8.641, 2.166], [2.996, 11.165, 2.449], [7.19, 7.327, 9.584], [6.946, 5.021, 7.734], [9.042, 6.41, 3.018], [5.553, 1.12, 6.378], [8.482, 3.555, 9.744], [10.398, 1.415, 4.371]]}}, "run_times": ["melt and quench on the learned potential PET-MAD-S 1.6 (with VASP's single points, to correct its pressure), 6 runs (100 atoms): 3,639 to 7,904 s each on 4 vCPUs (AMD EPYC, Intel Xeon).", "r²SCAN+rVV10 relaxation in VASP, 6 runs (100 atoms): 363 to 1,317 s each on 16 vCPUs (AMD EPYC, Intel Xeon).", "r²SCAN response to a field in VASP, 4 runs (100 atoms): 1,660 to 3,812 s each on 16 vCPUs (AMD EPYC).", "r²SCAN+rVV10 force constants in VASP, 4 runs (100 atoms): 551 to 1,813 s each on 16 vCPUs (AMD EPYC, Intel Xeon).", "r²SCAN+rVV10 elastic constants in VASP, 6 runs (100 atoms): 739 to 1,807 s each on 16 vCPUs (AMD EPYC).", "HSE06 levels in VASP, 4 runs (100 atoms): 163 to 374 s each on 16 vCPUs (AMD EPYC).", "r²SCAN optical spectrum in VASP, 4 runs (100 atoms): 434 to 1,576 s each on 16 vCPUs (AMD EPYC).", "r²SCAN response to a field in VASP (again, by damped steps, as the Born charges had missed their sum rule) (100 atoms): 3,593 s on 16 vCPUs (AMD EPYC)."]}